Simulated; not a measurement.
{"formula": "Mg3B7O13Cl", "space_group": "F-43c", "property": "Bader charges", "method": {"name": "r²SCAN, with Bader's analysis of the density", "program": "our DFT code", "known_error": "In our tests on over 100 crystals, our DFT code's and VASP's mean charges of an element differed by 0.01 e in the median, and by about 0.3 e at most, in perchlorates, where our DFT code's match a calculation with all the electrons."}, "notes": ["Sites are numbered by element in the order of the structure's list, and are given only where an element's atoms differ by 0.05 e or more.", "A Bader charge is not an oxidation state: in a salt it's usually smaller, and in an alloy it also counts how the atoms share the space.", "Our own script averages the atoms' charges, and gives any maximum of the density on a bond between two like atoms of a non-metal or metalloid to those atoms.", "The remaining notes are on the crystal's structure and ground state.", "A real form can lie above another if it is made at high pressure or temperature. DFT can also misrank two forms, as r²SCAN puts rutile above anatase, and hcp Co above bcc.", "The gap in r²SCAN is typically 20 to 30% too narrow, by our tests."], "values": {"mean_charges_e": {"Mg": 1.78, "B": 2.43, "O": -1.65, "Cl": -0.89}, "charges_of_unlike_sites_e": {"O1": -1.55, "O2": -1.66}, "mean_basin_volumes_Å3": {"Mg": 5.4, "B": 1.1, "O": 12.5, "Cl": 32.5}}, "structure": {"cell": {"a": 12.051}, "sites": [["Mg", "24c", 0, 0.25, 0.25], ["B", "24d", 0.25, 0, 0], ["B", "32e", 0.0804, 0.0804, 0.0804], ["O", "8a", 0, 0, 0], ["O", "96h", 0.0199, 0.098, 0.1808], ["Cl", "8b", 0.25, 0.25, 0.25]], "relaxed_in": "r²SCAN", "starting_structure": "a measured one from the Crystallography Open Database"}, "ground_state": {"method": "r²SCAN", "program": "our DFT code", "energy_above_hull_meV_per_atom": 8, "magnetic_order": "none"}, "notes_on_the_results": {"notes": ["The remaining notes are on the crystal's structure and ground state.", "The crystal lies 8 meV per atom above another structure of this formula, one from the Materials Project in space group Pca2_1."]}, "run_times": {"this_property": ["Our DFT code, r²SCAN single point with Bader charges (48 atoms, 5×5×5 k-mesh): 29 s on 16 vCPUs (Intel Xeon)."]}}